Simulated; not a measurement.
{"formula": "CsBi3Se5", "space_group": "Pnma", "property": "relaxed structure and ground state", "method": {"name": "rVV10", "program": "VASP 6.6.1", "in_general": "The crystal is relaxed with density functional theory in VASP, a plane-wave PAW code, using rVV10, a nonlocal van der Waals functional, with spin. DFT starts from a learned potential's guess (PET-MAD or PET-OMat) where that lies near the starting structure, and from the starting structure too where the guess goes far. A few collinear magnetic orders are tried wherever a moment survives, and the relaxation keeps the starting symmetry unless such an order lowers it. All this is at 0 K, for perfectly ordered crystals, without zero-point energy, spin–orbit coupling or a Hubbard U. VASP gives the energies, forces and stresses, and our own optimiser moves the atoms and the cell, with the stress corrected for the finite cutoff.", "caveats": ["Spin–orbit coupling, which is left out, may narrow or close this gap. In our tests on 266 insulators with bismuth, pooled over methods from PBE and r²SCAN to hybrids and G₀W₀, it took 0.45 eV off the gap in the median, and up to 1.7."]}, "structure": {"cell": {"a": 22.61, "b": 4.228, "c": 12.637}, "sites": [["Cs", "4c", 0.2119, 0.25, 0.0121], ["Bi", "4c", 0.0261, 0.25, 0.137], ["Bi", "4c", 0.1267, 0.25, 0.6977], ["Bi", "4c", 0.4243, 0.25, 0.9077], ["Se", "4c", 0.0629, 0.25, 0.9144], ["Se", "4c", 0.1585, 0.25, 0.473], ["Se", "4c", 0.2962, 0.25, 0.2572], ["Se", "4c", 0.3843, 0.25, 0.6944], ["Se", "4c", 0.4798, 0.25, 0.139]], "relaxed_in": "rVV10", "starting_structure": "a measured one from the Crystallography Open Database", "before_relaxation": {"space_group": "Pnma", "cell": {"a": 22.74, "b": 4.171, "c": 12.472}, "sites": [["Cs", "4c", 0.212, 0.25, 0.0115], ["Bi", "4c", 0.0238, 0.25, 0.1366], ["Bi", "4c", 0.1237, 0.25, 0.6937], ["Bi", "4c", 0.4255, 0.25, 0.9062], ["Se", "4c", 0.0633, 0.25, 0.9154], ["Se", "4c", 0.1561, 0.25, 0.4714], ["Se", "4c", 0.3011, 0.25, 0.2526], ["Se", "4c", 0.388, 0.25, 0.6942], ["Se", "4c", 0.4808, 0.25, 0.139]]}}, "values": {"volume_Å3_per_atom": 33.55, "density_g_per_cm3": 6.35, "formation_energy_eV_per_atom": -0.586, "band_gap_eV": 0.92, "least_direct_gap_eV": 0.97, "magnetic_order": "none"}, "measured": ["Measured at an unlisted temperature: a = 22.740 Å, b = 4.171 Å and c = 12.472 Å (Kim et al., Chemical Communications, 2006; COD 7100873). The relaxed volume is 2.1% larger. In the measured cell, the relaxed fractional coordinates put every atom within 0.13 Å of its measured place."], "notes_on_the_results": {"notes": ["Relaxed CsBi₃Se₅: space group Pnma, 36 atoms in the primitive cell, 33.55 Å³ per atom, 6.35 g/cm³", "Neighbours: Cs has 8 Se at 3.59 to 3.86 Å. Bi1 and Bi3 have 6 Se at 2.84 to 3.18 Å [BiSe₆ octahedron, uneven bonds, angles 84 to 94°]. Bi2 has 6 Se at 2.84 to 3.29 Å [BiSe₆ octahedron, uneven bonds, angles 80 to 96°]. Se1 has 4 Bi (1 at 2.93, 2 at 2.99 and 1 at 3.10 Å) and 1 Cs at 3.59 Å. Se2 and Se4 have 3 Bi at 2.84 to 3.02 Å and 2 Cs at 3.65 to 3.81 Å. Se3 has 2 Bi at 2.84 Å (96° apart) and 3 Cs (1 at 3.64 and 2 at 3.86 Å). Se5 has 6 Bi at 3.02 to 3.29 Å.", "Formation energy: −0.586 eV per atom, from bcc Cs (space group Im-3m), rhombohedral Bi (space group R-3m) and trigonal Se (space group P3_121).", "Magnetism: no moments survive from a start with parallel spins.", "Band gap (rVV10): 0.92 eV, indirect, from a point near k = (0, 0.09, 0.02) to the zone-boundary point k = (0, 0, 0.5). At their nearest, the two edges' k-points lie 0.27 Å⁻¹ apart. The least direct gap is 0.97 eV, at the zone-boundary point k = (0, 0, 0.5). Spin–orbit coupling, which is left out, may narrow or close this gap. In our tests on 266 insulators with bismuth, pooled over methods from PBE and r²SCAN to hybrids and G₀W₀, it took 0.45 eV off the gap in the median, and up to 1.7. Here k is in the reciprocal axes of the conventional cell."]}, "run_times": {"this_calculation": ["The learned potential PET-MAD, first guess at the structure, which DFT may not use (36 atoms): 13 s on 4 vCPUs (AMD EPYC).", "VASP, rVV10 single point, 2 runs (36 atoms): 4.7 min (6 k-points, spin-polarised, light settings) and 9.1 min (20 k-points) on 32 vCPUs (AMD EPYC).", "The learned potential PET-OMat, finite-difference Hessian to precondition DFT's relaxation (36 atoms): 14 s on 4 vCPUs (AMD EPYC).", "VASP, rVV10 relaxation (36 atoms, 6 k-points, 4 steps): 14 min on 32 vCPUs (AMD EPYC).", "VASP, rVV10 single point with band energies (36 atoms, 20 k-points, bands at 94 k-points): 31 min on 32 vCPUs (AMD EPYC).", "Together these used 31 vCPU-hours."]}}